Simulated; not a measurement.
{"material": "amorphous SiO₂/largely crystalline HfO₂ with an oxide layer of Nb, at 3.6×10¹⁴ cations/cm²", "family": "thinner and thicker dipole layers between amorphous silica and largely crystalline hafnia", "design": {"dopant": "Nb", "codopant": null, "share": 50, "cations": 4}, "added_cations_1e14_per_cm2": {"Nb": 3.63}, "method": "Learned potentials made this structure. NEP89 quenched the two films, and PET-MAD relaxed them, and then, with every mass set to 25 u, melted the middle of the stack at 5000 K, held it at 3200 K for 4.5 ps, cooled it to 1400 K in 9 ps and then to 100 K, and relaxed it. r²SCAN at 500 eV (PAW, Γ point, dipole correction) then relaxed it for up to 12 steps, towards 0.12 eV/Å. Atoms tagged 0 stayed where the potentials put them, and those tagged 2 moved as one body. The undoped stacks' and crystalline oxides' values were calculated beforehand in the DFT code, with the same PAW files. A threshold shift is the vacuum step of a blank, which is the same stack with a layer of HfO₂, less this stack's. The blank's layer has as many cations as this one. What HSE06 adds to the blank is taken from a blank with eight. No cell was tested for whether bonds still join the silica to the hafnia.", "check_against_measurements": "At this dose the method failed its check. With La, Al and Y, mean shifts from the blank were 0.165 V off, where predicting no shift gives 0.166, though the three came out in the measured order. From the stack with no layer, which wasn't the check's zero, they were 0.05 V off. The measured values were interpolated or scaled from other doses, and the other elements and quantities are unchecked at this one. No measured shift was compared for Nb.", "limits": "There is no silicon channel, gate metal or fixed charge, and the layer was put at the interface by hand. The potentials have no explicit long-range electrostatics. PET-MAD's energies favour large dipoles more than r²SCAN's do, so it probably exaggerates differences between layers. The slab's free faces can set its gap. The melt's height is fixed by an assumed volume for each oxide, which the added thickness mostly repeats.", "note": "This is one small glass. Its step scatters from glass to glass by 0.6 to 1.2 V, depending on the layer, so only the mean of many is a prediction. A state's shares are as the DFT code divides it among the atoms, and another division would give other shares.", "zero_of_the_shifts": "The blank only adds HfO₂ to HfO₂, which should shift nothing, yet its vacuum step lies 0.21 ± 0.05 V from that of the stack with no layer, for an unknown cause. So the zero of these shifts is unsure by about that much, and those from the blank were mostly more negative than the measured ones.", "threshold_shift_of_all_cells_V": {"mean": -0.245, "standard_error": 0.067, "cells": 128, "mean_from_the_stack_with_no_layer": -0.032}, "r2SCAN": {"vacuum_step_hafnia_less_silica_eV": -0.48, "slab_gap_eV": 2.968, "highest_filled_state_shares": {"Si": 0.0, "O": 0.95, "Hf": 0.05, "Nb": 0.0}, "lowest_empty_state_shares": {"Si": 0.01, "O": 0.34, "Hf": 0.05, "Nb": 0.6}, "threshold_shift_V": -0.587, "largest_force_left_eV_per_angstrom": 0.705, "dopants": {"Nb": {"effective_coordination_number": 4.26, "oxygen_bond_angstrom": 1.885, "share_of_its_oxygens_on_Si": 0.47, "share_of_its_oxygens_on_Hf": 0.53}}, "Si_O_Si_bridges": 43, "oxygens_on_one_Si": 10, "O_O_bonds": 0}, "structure_from_the_learned_potentials": {"cell_angstrom": [10.5, 10.5, 28.0], "elements": "Si Si Si O O Si O Si O O O O O Si O Si O Si O O O Si O O Si O O O O O Si Si Si O Si Si O Si O O O O Si O Si O O O O O Si Si O O O Si Si O O O Si O O Si O O O O O O O O Hf O O O Hf O O O O O O O O O O O Hf Hf O O O O Hf O Hf Hf Hf Hf Hf O O O O Hf O Hf O Hf Hf O O O O Hf O O Hf O Hf Hf Hf O O Hf Hf O Hf Hf O O O O Hf O O O O O O O O O O Nb O O O O Nb O Nb Nb O O O O", "tags": "10000010011110101010001000001111110011000001101000111111111011110110100012221221221222211111122111212121121212221121112221122111221221211122122111111111111111", "positions_angstrom": [[3.779, 6.076, 11.722], [4.351, 6.326, 8.676], [2.448, 8.462, 7.827], [2.838, 4.144, 5.987], [7.627, 9.33, 5.129], [5.653, 1.527, 7.577], [5.058, 0.812, 8.928], [7.677, 0.293, 5.824], [6.146, 0.677, 6.257], [0.379, 4.721, 12.24], [1.058, 5.864, 9.832], [3.818, 6.096, 10.144], [2.404, 9.745, 12.995], [7.079, 5.138, 5.93], [8.312, 1.408, 12.033], [1.261, 4.443, 6.237], [1.053, 3.005, 9.988], [0.442, 7.311, 6.178], [4.102, 9.558, 10.822], [1.574, 8.473, 6.444], [0.241, 3.421, 5.436], [9.214, 2.897, 5.752], [9.137, 6.584, 11.854], [8.537, 1.519, 5.093], [8.112, 7.9, 5.76], [5.745, 7.101, 8.518], [7.882, 7.853, 7.38], [10.353, 6.924, 7.629], [6.76, 4.69, 17.494], [0.26, 0.676, 11.267], [0.489, 7.198, 9.121], [9.147, 0.46, 11.025], [8.461, 9.162, 14.425], [9.477, 4.534, 9.998], [7.291, 6.694, 8.37], [4.309, 4.074, 6.666], [3.013, 7.445, 12.132], [8.728, 7.831, 10.858], [3.362, 9.729, 8.175], [4.557, 2.524, 6.978], [8.149, 4.062, 5.368], [8.451, 0.153, 7.242], [8.473, 1.536, 8.11], [9.965, 8.07, 9.925], [3.775, 0.034, 9.532], [7.405, 5.312, 7.521], [1.619, 8.331, 9.165], [3.285, 7.091, 7.742], [7.002, 2.208, 8.18], [9.685, 7.836, 5.325], [3.631, 8.941, 12.252], [9.419, 5.004, 11.585], [7.696, 6.992, 9.912], [3.015, 4.825, 12.362], [8.299, 4.097, 12.313], [8.409, 2.651, 13.07], [1.448, 1.752, 10.941], [8.97, 1.083, 9.553], [9.89, 2.579, 13.737], [4.376, 4.826, 8.1], [1.702, 4.014, 12.839], [5.34, 6.113, 12.184], [1.892, 2.475, 12.341], [0.501, 4.383, 9.381], [0.984, 4.418, 7.857], [2.645, 1.021, 10.139], [4.622, 0.751, 14.789], [9.368, 2.627, 7.35], [7.169, 2.562, 14.11], [7.318, 6.586, 5.195], [1.026, 5.926, 5.599], [5.529, 4.662, 5.74], [1.87, 2.97, 18.879], [3.706, 6.467, 21.084], [6.193, 1.221, 22.843], [3.706, 9.967, 21.086], [5.779, 3.093, 18.366], [6.235, 6.468, 20.887], [0.988, 6.463, 20.908], [5.009, 4.701, 19.301], [6.192, 4.718, 22.841], [3.393, 1.213, 22.904], [6.948, 0.501, 16.965], [8.632, 8.215, 22.907], [0.947, 4.714, 22.864], [6.193, 8.224, 22.837], [8.962, 2.96, 21.092], [8.065, 2.756, 18.251], [5.981, 10.013, 18.66], [3.565, 8.117, 17.272], [5.108, 8.23, 19.17], [7.958, 6.612, 18.366], [2.222, 6.434, 16.814], [6.234, 9.974, 20.883], [2.244, 6.464, 22.487], [5.397, 2.396, 16.472], [1.14, 6.367, 18.801], [8.791, 4.682, 17.668], [10.08, 1.212, 21.387], [1.043, 9.919, 18.834], [7.485, 9.965, 22.471], [2.286, 0.821, 18.24], [0.989, 9.965, 20.906], [10.242, 6.504, 17.176], [10.089, 4.858, 19.217], [2.244, 2.963, 22.487], [10.261, 9.845, 17.301], [10.077, 4.712, 21.389], [7.957, 9.609, 18.645], [7.485, 6.465, 22.474], [2.244, 9.964, 22.488], [8.962, 9.963, 21.09], [10.321, 8.126, 19.3], [3.622, 2.846, 17.907], [6.237, 2.963, 20.884], [8.823, 0.916, 17.835], [9.964, 9.775, 14.123], [7.383, 10.345, 14.405], [7.485, 2.961, 22.473], [3.392, 8.214, 22.903], [4.824, 4.717, 21.368], [0.834, 5.849, 15.567], [5.99, 6.3, 18.617], [0.99, 2.958, 20.905], [3.708, 2.966, 21.088], [9.025, 8.167, 17.679], [3.519, 1.239, 16.601], [0.846, 3.191, 17.221], [4.823, 8.218, 21.365], [4.825, 1.217, 21.367], [2.343, 9.226, 15.943], [0.948, 8.216, 22.864], [8.631, 4.711, 22.905], [9.729, 4.472, 15.816], [10.078, 8.215, 21.389], [4.464, 9.981, 17.236], [2.285, 4.841, 19.152], [10.291, 1.114, 19.27], [0.949, 1.216, 22.864], [8.635, 1.211, 22.906], [9.399, 1.551, 16.053], [8.962, 6.464, 21.095], [3.391, 4.716, 22.902], [5.295, 1.252, 19.245], [4.888, 8.751, 13.266], [0.286, 2.579, 15.454], [1.566, 4.182, 14.474], [2.29, 8.209, 18.791], [8.514, 9.44, 11.22], [7.881, 8.108, 13.308], [6.156, 7.302, 13.432], [8.466, 8.351, 15.798], [1.288, 9.307, 14.45], [6.323, 1.226, 15.204], [6.107, 6.474, 14.904], [0.935, 7.488, 14.395], [4.954, 6.833, 17.066], [1.769, 1.365, 15.384]]}, "structure_after_r2SCAN": {"cell_angstrom": [10.5, 10.5, 28.0], "elements": "Si Si Si O O Si O Si O O O O O Si O Si O Si O O O Si O O Si O O O O O Si Si Si O Si Si O Si O O O O Si O Si O O O O O Si Si O O O Si Si O O O Si O O Si O O O O O O O O Hf O O O Hf O O O O O O O O O O O Hf Hf O O O O Hf O Hf Hf Hf Hf Hf O O O O Hf O Hf O Hf Hf O O O O Hf O O Hf O Hf Hf Hf O O Hf Hf O Hf Hf O O O O Hf O O O O O O O O O O Nb O O O O Nb O Nb Nb O O O O", "tags": "10000010011110101010001000001111110011000001101000111111111011110110100012221221221222211111122111212121121212221121112221122111221221211122122111111111111111", "positions_angstrom": [[3.892, 6.087, 11.808], [4.351, 6.326, 8.676], [2.448, 8.462, 7.827], [2.838, 4.144, 5.987], [7.627, 9.33, 5.129], [5.653, 1.527, 7.577], [5.059, 0.814, 8.917], [7.677, 0.293, 5.824], [6.146, 0.677, 6.257], [0.423, 4.839, 12.284], [1.314, 5.812, 9.742], [4.007, 6.14, 10.219], [2.405, 9.69, 13.02], [7.079, 5.138, 5.93], [8.435, 1.221, 12.206], [1.261, 4.443, 6.237], [0.974, 2.973, 9.975], [0.442, 7.311, 6.178], [3.991, 9.528, 10.718], [1.574, 8.473, 6.444], [0.241, 3.421, 5.436], [9.214, 2.897, 5.752], [8.787, 6.449, 12.018], [8.537, 1.519, 5.093], [8.112, 7.9, 5.76], [5.745, 7.101, 8.518], [7.882, 7.853, 7.38], [10.353, 6.924, 7.629], [6.917, 4.746, 17.84], [0.302, 0.634, 11.206], [0.556, 7.116, 9.142], [9.182, 0.392, 11.044], [8.611, 9.094, 14.815], [9.565, 4.687, 10.053], [7.291, 6.694, 8.37], [4.309, 4.074, 6.666], [3.108, 7.452, 12.219], [8.761, 7.702, 10.935], [3.362, 9.729, 8.175], [4.557, 2.524, 6.978], [8.149, 4.062, 5.368], [8.451, 0.153, 7.242], [8.473, 1.536, 8.11], [10.204, 7.66, 10.339], [3.75, 0.072, 9.501], [7.405, 5.312, 7.521], [1.521, 8.393, 9.103], [3.285, 7.091, 7.742], [7.002, 2.208, 8.18], [9.685, 7.836, 5.325], [3.626, 8.997, 12.196], [9.416, 4.964, 11.685], [7.788, 7.012, 9.849], [3.066, 4.835, 12.383], [8.472, 3.855, 12.359], [8.542, 2.481, 13.238], [1.448, 1.768, 10.945], [8.888, 1.065, 9.595], [9.99, 2.417, 13.99], [4.376, 4.826, 8.1], [1.722, 4.076, 12.89], [5.4, 6.184, 12.42], [1.847, 2.538, 12.329], [0.56, 4.401, 9.401], [0.984, 4.418, 7.857], [2.677, 1.107, 10.123], [4.833, 0.685, 15.18], [9.368, 2.627, 7.35], [7.294, 2.482, 14.268], [7.318, 6.586, 5.195], [1.026, 5.926, 5.599], [5.529, 4.662, 5.74], [1.984, 3.206, 19.119], [3.896, 6.522, 21.446], [6.383, 1.276, 23.205], [3.896, 10.022, 21.448], [5.95, 3.152, 18.725], [6.426, 6.523, 21.248], [1.178, 6.518, 21.269], [5.213, 4.753, 19.674], [6.382, 4.774, 23.202], [3.584, 1.269, 23.266], [7.08, 0.557, 17.326], [8.823, 8.27, 23.268], [1.138, 4.769, 23.225], [6.383, 8.279, 23.198], [9.153, 3.016, 21.454], [8.21, 2.789, 18.608], [6.09, 10.035, 19.011], [3.686, 8.116, 17.438], [5.316, 8.268, 19.586], [8.167, 6.607, 18.768], [2.406, 6.454, 17.192], [6.425, 10.03, 21.244], [2.435, 6.52, 22.849], [5.572, 2.471, 16.782], [1.338, 6.47, 19.146], [8.938, 4.712, 18.012], [10.27, 1.267, 21.748], [1.206, 10.017, 19.184], [7.676, 10.021, 22.833], [2.335, 0.989, 18.508], [1.18, 10.021, 21.268], [10.42, 6.49, 17.518], [10.359, 4.788, 19.519], [2.435, 3.018, 22.848], [10.382, 9.867, 17.696], [10.268, 4.767, 21.751], [8.072, 9.593, 18.97], [7.676, 6.52, 22.835], [2.435, 10.02, 22.849], [9.152, 10.018, 21.452], [10.516, 8.162, 19.654], [3.808, 2.942, 18.306], [6.428, 3.019, 21.246], [8.944, 0.929, 18.22], [10.182, 9.499, 14.452], [7.702, 10.408, 14.863], [7.676, 3.017, 22.835], [3.583, 8.27, 23.265], [5.014, 4.772, 21.729], [1.06, 5.571, 16.053], [6.178, 6.361, 19.023], [1.18, 3.014, 21.266], [3.898, 3.021, 21.45], [9.193, 8.17, 18.048], [3.709, 1.352, 16.98], [1.32, 3.705, 17.246], [5.013, 8.274, 21.727], [5.015, 1.272, 21.728], [2.485, 9.053, 15.932], [1.139, 8.271, 23.226], [8.822, 4.767, 23.266], [9.786, 4.408, 16.128], [10.269, 8.27, 21.751], [4.51, 10.013, 17.609], [2.524, 4.974, 19.549], [10.402, 1.161, 19.629], [1.139, 1.271, 23.226], [8.825, 1.266, 23.267], [9.739, 1.646, 16.554], [9.153, 6.519, 21.456], [3.582, 4.771, 23.264], [5.456, 1.296, 19.588], [5.038, 9.062, 13.003], [0.473, 2.618, 15.649], [1.594, 4.153, 14.521], [2.457, 8.336, 18.997], [8.616, 9.328, 11.179], [7.939, 8.183, 13.635], [6.122, 7.59, 13.531], [8.592, 8.25, 16.164], [1.445, 8.834, 14.462], [6.493, 1.261, 15.548], [5.581, 7.241, 15.114], [1.158, 7.037, 14.576], [5.139, 6.894, 17.483], [2.044, 1.612, 15.761]]}, "run_times": ["melt and quench of 2 cells with the learned potential PET-MAD, 64 runs (158 atoms): 1,985 to 5,702 s each on 4 vCPUs (AMD EPYC, Intel Xeon).", "r²SCAN relaxation, 128 runs (158 atoms): 85 to 743 s each on 16 vCPUs (AMD EPYC, Intel Xeon).", "HSE06 single point, 4 runs (158 atoms): 402 to 542 s each on 16 vCPUs (AMD EPYC)."]}